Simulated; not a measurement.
{"formula": "BaNb2F11", "space_group": "Ibam", "property": "phonon spectrum", "method": {"name": "harmonic phonons by finite displacements in r²SCAN", "program": "Our DFT code for the forces and phonopy 4.13 for the interpolation, with our own scripts for the force constants and sums", "known_error": "In our tests of r²SCAN, 11 of 136 crystals with a measured structure had an imaginary mode, and in 7 crystals whose lowest mode was at 20i to 73i cm⁻¹, VASP's lay within 9 cm⁻¹ of it."}, "notes": ["The force constants are from frozen waves at 5 distinct wavevectors, on a superlattice that is at least 15 Å across. The softest waves were calculated again with more k-points.", "The electrons are smeared by 0.15 eV, which weakens any anomaly that comes from the Fermi surface.", "The zone's boundary is listed only where a wave doubles the cell.", "The k-points can move a metal's low modes far: in our tests a denser mesh raised one by half in one metal, and made a large imaginary one real in another.", "The spectrum is that of this magnetic state, and weak moments that the real metal lacks could hide an instability.", "The dispersion's lines are in the reciprocal axes of the conventional cell, and run from Γ up to the wave that doubles the primitive cell. A point with * is interpolated, which is least sure for the lowest branches, and can make a real mode imaginary.", "A negative frequency is an imaginary one.", "Wavevectors q are in the reciprocal axes of the conventional cell.", "The remaining notes are on the crystal's structure and ground state.", "Without a U, r²SCAN can turn an insulating oxide or halide with moments into a metal.", "r²SCAN can give a metal moments that are too large, or that the real one lacks, and can choose the wrong order."], "caution": "Some of these results are doubtful; see the notes after them.", "values": {"has_imaginary_modes": true, "most_imaginary_frequency_cm-1": -58, "most_imaginary_at": "Γ", "highest_frequency_cm-1": 677, "optical_frequencies_at_gamma_cm-1": [-58, -45, -35, -28, 52, 59, 63, 73, 75, 79, 79, 80, 83, 86, 90, 92, 106, 116, 117, 118, 121, 124, 126, 151, 153, 158, 179, 183, 185, 191, 193, 201, 210, 212, 215, 216, 216, 224, 229, 234, 236, 237, 249, 255, 262, 275, 284, 284, 288, 297, 307, 312, 315, 321, 330, 333, 355, 359, 368, 384, 403, 422, 422, 431, 445, 475, 478, 481, 500, 512, 512, 522, 537, 544, 545, 553, 557, 560, 562, 565, 636], "frequencies_at_zone_boundary_cm-1": {"q = (0, 0, 1)": [-50, -46, -37, 8, 48, 54, 57, 59, 59, 60, 72, 72, 79, 81, 83, 86, 91, 98, 100, 108, 115, 115, 119, 122, 123, 123, 148, 158, 164, 174, 180, 180, 192, 198, 200, 206, 209, 214, 216, 219, 223, 229, 231, 235, 242, 243, 243, 266, 273, 282, 283, 290, 295, 302, 316, 320, 321, 329, 333, 359, 359, 369, 388, 404, 421, 423, 431, 447, 475, 481, 482, 492, 502, 515, 517, 519, 534, 535, 544, 548, 549, 549, 640, 677], "q = (1/2, 1/2, 0)": [-48, -42, -33, -17, 23, 54, 60, 62, 64, 65, 68, 71, 76, 80, 87, 89, 98, 100, 106, 108, 114, 116, 133, 138, 139, 147, 154, 159, 160, 164, 167, 170, 171, 176, 207, 210, 214, 216, 219, 220, 226, 229, 231, 234, 236, 236, 261, 264, 270, 274, 297, 299, 299, 302, 315, 316, 319, 323, 336, 336, 369, 372, 414, 416, 419, 419, 425, 430, 473, 485, 489, 490, 504, 508, 515, 527, 537, 542, 548, 549, 553, 567, 618, 636], "q = (1/2, 0, 1/2)": [-44, -44, -36, -36, 44, 44, 55, 55, 67, 67, 75, 75, 84, 84, 98, 98, 103, 103, 108, 108, 113, 113, 118, 118, 149, 149, 158, 158, 159, 159, 163, 163, 175, 175, 206, 206, 210, 210, 222, 222, 228, 228, 238, 238, 240, 240, 257, 257, 274, 274, 296, 296, 298, 298, 315, 315, 321, 321, 336, 336, 369, 369, 413, 413, 417, 417, 434, 434, 475, 475, 496, 496, 503, 503, 525, 525, 537, 537, 548, 548, 558, 558, 630, 630], "q = (0, 1/2, 1/2)": [-42, -42, -36, -36, 37, 37, 58, 58, 59, 59, 69, 69, 83, 83, 88, 88, 95, 95, 107, 107, 113, 113, 120, 120, 124, 124, 132, 132, 167, 167, 186, 186, 191, 191, 204, 204, 216, 216, 219, 219, 227, 227, 237, 237, 244, 244, 255, 255, 278, 278, 292, 292, 304, 304, 310, 310, 328, 328, 336, 336, 370, 370, 395, 395, 422, 422, 438, 438, 477, 477, 494, 494, 506, 506, 525, 525, 535, 535, 545, 545, 557, 557, 636, 636]}, "dispersion_cm-1": {"(ζ, 0, 0)": {"ζ = 0": [-58, -45, -35, -28, 0, 0, 0, 52, 59, 63, 73, 75, 79, 79, 80, 83, 86, 90, 92, 106, 116, 117, 118, 121, 124, 126, 151, 153, 158, 179, 183, 185, 191, 193, 201, 210, 212, 215, 216, 216, 224, 229, 234, 236, 237, 249, 255, 262, 275, 284, 284, 288, 297, 307, 312, 315, 321, 330, 333, 355, 359, 368, 384, 403, 422, 422, 431, 445, 475, 478, 481, 500, 512, 512, 522, 537, 544, 545, 553, 557, 560, 562, 565, 636], "ζ = 1/2*": [-50, -40, -37, -34, 50, 53, 58, 59, 59, 70, 72, 77, 79, 80, 91, 102, 103, 108, 109, 112, 112, 113, 113, 122, 148, 150, 157, 157, 159, 160, 162, 165, 173, 179, 206, 208, 208, 209, 221, 222, 226, 229, 238, 238, 239, 241, 257, 258, 273, 275, 294, 296, 299, 299, 313, 316, 321, 321, 335, 336, 368, 370, 413, 413, 416, 417, 433, 434, 472, 477, 490, 502, 504, 506, 520, 531, 537, 539, 544, 549, 555, 556, 627, 635], "ζ = 1": [-50, -46, -37, 8, 48, 54, 57, 59, 59, 60, 72, 72, 79, 81, 83, 86, 91, 98, 100, 108, 115, 115, 119, 122, 123, 123, 148, 158, 164, 174, 180, 180, 192, 198, 200, 206, 209, 214, 216, 219, 223, 229, 231, 235, 242, 243, 243, 266, 273, 282, 283, 290, 295, 302, 316, 320, 321, 329, 333, 359, 359, 369, 388, 404, 421, 423, 431, 447, 475, 481, 482, 492, 502, 515, 517, 519, 534, 535, 544, 548, 549, 549, 640, 677]}, "(0, ζ, 0)": {"ζ = 0": [-58, -45, -35, -28, 0, 0, 0, 52, 59, 63, 73, 75, 79, 79, 80, 83, 86, 90, 92, 106, 116, 117, 118, 121, 124, 126, 151, 153, 158, 179, 183, 185, 191, 193, 201, 210, 212, 215, 216, 216, 224, 229, 234, 236, 237, 249, 255, 262, 275, 284, 284, 288, 297, 307, 312, 315, 321, 330, 333, 355, 359, 368, 384, 403, 422, 422, 431, 445, 475, 478, 481, 500, 512, 512, 522, 537, 544, 545, 553, 557, 560, 562, 565, 636], "ζ = 1/2*": [-46, -42, -39, -24, 36, 45, 54, 58, 63, 65, 69, 69, 78, 78, 84, 90, 91, 102, 104, 106, 112, 114, 118, 121, 123, 125, 130, 136, 166, 171, 182, 189, 191, 191, 203, 206, 215, 217, 219, 219, 227, 228, 236, 240, 240, 246, 255, 255, 278, 278, 292, 292, 301, 307, 307, 312, 328, 328, 335, 337, 369, 372, 394, 395, 422, 422, 437, 438, 476, 477, 487, 503, 506, 506, 520, 532, 533, 535, 545, 546, 554, 554, 637, 638], "ζ = 1": [-50, -46, -37, 8, 48, 54, 57, 59, 59, 60, 72, 72, 79, 81, 83, 86, 91, 98, 100, 108, 115, 115, 119, 122, 123, 123, 148, 158, 164, 174, 180, 180, 192, 198, 200, 206, 209, 214, 216, 219, 223, 229, 231, 235, 242, 243, 243, 266, 273, 282, 283, 290, 295, 302, 316, 320, 321, 329, 333, 359, 359, 369, 388, 404, 421, 423, 431, 447, 475, 481, 482, 492, 502, 515, 517, 519, 534, 535, 544, 548, 549, 549, 640, 677]}, "(0, 0, ζ)": {"ζ = 0": [-58, -45, -35, -28, 0, 0, 0, 52, 59, 63, 73, 75, 79, 79, 80, 83, 86, 90, 92, 106, 116, 117, 118, 121, 124, 126, 151, 153, 158, 179, 183, 185, 191, 193, 201, 210, 212, 215, 216, 216, 224, 229, 234, 236, 237, 249, 255, 262, 275, 284, 284, 288, 297, 307, 312, 315, 321, 330, 333, 355, 359, 368, 384, 403, 422, 422, 431, 445, 475, 478, 481, 500, 512, 512, 522, 537, 544, 545, 553, 557, 560, 562, 565, 636], "ζ = 1/2*": [-54, -41, -39, -19, 29, 38, 48, 51, 62, 64, 65, 73, 79, 79, 81, 82, 84, 90, 101, 110, 116, 118, 118, 121, 125, 125, 150, 156, 158, 179, 180, 182, 192, 195, 201, 208, 211, 215, 216, 218, 224, 229, 232, 235, 239, 246, 250, 264, 274, 283, 283, 290, 296, 305, 314, 318, 321, 329, 333, 356, 359, 369, 386, 403, 422, 423, 431, 446, 475, 480, 480, 499, 510, 513, 515, 519, 538, 543, 545, 546, 551, 559, 615, 658], "ζ = 1": [-50, -46, -37, 8, 48, 54, 57, 59, 59, 60, 72, 72, 79, 81, 83, 86, 91, 98, 100, 108, 115, 115, 119, 122, 123, 123, 148, 158, 164, 174, 180, 180, 192, 198, 200, 206, 209, 214, 216, 219, 223, 229, 231, 235, 242, 243, 243, 266, 273, 282, 283, 290, 295, 302, 316, 320, 321, 329, 333, 359, 359, 369, 388, 404, 421, 423, 431, 447, 475, 481, 482, 492, 502, 515, 517, 519, 534, 535, 544, 548, 549, 549, 640, 677]}}, "density_of_states": {"bin_width_cm-1": 40, "percent_of_modes": [1, 10, 11, 6, 7, 13, 6, 8, 4, 3, 6, 3, 6, 8, 0, 2, 0], "percent_imaginary": 4.8}, "mean_frequency_cm-1": null, "zero_point_energy_meV_per_atom": null, "vibrational_entropy_J_per_K_mol_atoms": null, "isochoric_heat_capacity_J_per_K_mol_atoms": null}, "structure": {"cell": {"a": 7.696, "b": 10.136, "c": 12.106}, "sites": [["Ba", "4a", 0, 0, 0.25], ["Nb", "8j", 0.1287, 0.3211, 0], ["F", "4d", 0.5, 0, 0], ["F", "8j", 0.1379, 0.7161, 0], ["F", "16k", 0.0948, 0.1978, 0.1205], ["F", "16k", 0.247, 0.0769, 0.3896]], "relaxed_in": "r²SCAN", "starting_structure": "a calculated one from the Alexandria database"}, "ground_state": {"method": "r²SCAN", "program": "our DFT code", "energy_above_hull_meV_per_atom": 51, "magnetic_order": "ferromagnetic", "kind_of_order_is_decided_in_this_method": false}, "notes_on_the_results": {"notes": ["There are imaginary modes at 5 of the 5 wavevectors that were calculated. The lowest calculated mode is 58i cm⁻¹ at Γ. It has 100% of its kinetic energy on F. F moves furthest. So in r²SCAN the crystal would distort at 0 K, but that functional can invent such a mode in a magnetic metal. In our test it gave a stable ferromagnet (hcp Co) a mode of about 250i cm⁻¹ in two codes, where PBEsol has a real one at 266 cm⁻¹.", "The sums over the modes don't count as values, since they need every mode to be real. With every imaginary mode, which is 4.8% of all, taken as a real one of the same size, the sums over the zone give a mean frequency of 264 cm⁻¹, a zero-point energy of 49.0 meV per atom, and at 298 K an entropy of 27.7 and a heat capacity of 21.1 J/(K·mol of atoms). The lowest gap in the spectrum runs from 373 to 384 cm⁻¹.", "It's calculated as a metal, without LO–TO splitting, so if the real crystal has a gap, the top of each band of modes may be too low.", "The forces are those of its calculated ferromagnetic order at 0 K.", "The remaining notes are on the crystal's structure and ground state.", "The magnetic order is undecided, since the lowest states are too close to rank with confidence."]}, "run_times": {"this_property": ["Our DFT code, r²SCAN single point, 216 runs (spin-polarised): from 42 s (28 atoms, 256 k-points) to 18 min (56 atoms, 128 k-points) on 16 vCPUs, summing to 20 h.", "phonopy, phonon spectrum and thermal properties from given force constants (28 atoms): 3 s on 4 vCPUs (AMD EPYC).", "phonopy, phonon density of states from given force constants (28 atoms): 2 s on 4 vCPUs (AMD EPYC).", "phonopy, phonon dispersion from given force constants (28 atoms): 2 s on 4 vCPUs (AMD EPYC).", "Together these used 313 vCPU-hours."]}}